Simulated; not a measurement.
{"formula": "Pa2PoO7", "space_group": "R-3m", "property": "refractive index and optical absorption", "method": {"name": "r²SCAN with spin–orbit coupling, by independent particles, with the shift that would give HSE06's gap without the coupling, and without excitons, local fields or phonons", "program": "dft", "known_error": "In our tests it missed 15 measured gaps of compounds of Tl, Pb or Bi by 0.4 eV on average, mostly too low, and eight refractive indices were 4% too high."}, "notes": ["Each transition is smeared by 0.1 eV, which limits how well an onset is placed.", "r²SCAN misplaces the f levels of Pa, so the transitions from or to them are unreliable.", "The remaining notes are on the crystal's structure and ground state.", "Nearly all the compounds of Po from which the hull is built are copies of like elements' compounds, so a missing competing phase is likelier than usual.", "Few compounds of Pa have been made, so a missing competing phase is likelier than usual.", "Where empty 5f levels set the gap, that in r²SCAN can be far narrower than a hybrid functional's, and we haven't tested it against measurement.", "With spin–orbit coupling a gap in r²SCAN is usually too narrow, so it needn't be nearer the real one than the gap without."], "values": {"refractive_index_at_long_wavelengths": 2.4, "electronic_permittivity": 5.74, "refractive_index_at_589_nm": 2.49, "refractive_index_at_589_nm_by_polarisation": {"across c": 2.47, "along c": 2.53}, "birefringence_at_long_wavelengths": 0.051, "birefringence_at_589_nm": 0.061, "abbe_number": 19, "onset_of_direct_absorption_at_1_per_μm_eV": 3.86, "onset_above_band_gap_eV": 0.35, "onset_of_direct_absorption_at_10_per_μm_eV": 3.89, "direct_absorption_at_589_nm_per_μm": 0, "efficiency_of_an_ideal_solar_cell_0.5_μm_thick_by_direct_absorption_percent": 0.1}, "structure": {"cell": {"a": 3.861, "c": 31.448}, "sites": [["Pa", "6c", 0, 0, 0.4336], ["Po", "3a", 0, 0, 0], ["O", "3b", 0, 0, 0.5], ["O", "6c", 0, 0, 0.0737], ["O", "6c", 0, 0, 0.2207], ["O", "6c", 0, 0, 0.358]], "relaxed_in": "r²SCAN", "starting_structure": "a guess, made by putting other elements into another crystal's structure, with its cell estimated from like compounds, by learned potentials and a fit to DFT's volumes"}, "ground_state": {"method": "r²SCAN", "program": "dft", "energy_above_hull_meV_per_atom": 25, "magnetic_order": "none"}, "notes_on_the_results": {"notes": ["Every transition is moved up by 1.21 eV, which without the coupling would make the least direct gap 4.63 eV, as in HSE06. The coupling narrows r²SCAN's least direct gap by 0.78 eV, to 2.65 eV, which the shift makes 3.86 eV. It narrows r²SCAN's band gap by 1.01 eV, and the same change turns the 4.52 eV in HSE06 into 3.51 eV.", "Up to 11 eV, the mean ε₂, smoothed by 0.1 eV, has peaks of 8.4 at 5.8 eV and 6.2 at 8.2 eV.", "Without the coupling, by the same functional and shift, absorption would reach 1 per μm at 4.63 eV, which is 0.11 eV above its band gap of 4.52 eV; the index at 589 nm would be 2.44; the Abbe number would be 23.1; a film's efficiency would be 0.0%.", "HSE06's own gap with the coupling is 3.08 eV, where this spectrum takes 3.51."]}, "run_times": {"this_property": ["r²SCAN single point (10 atoms, 100 k-points): 13 s on 4 vCPUs (Intel Xeon).", "HSE06 single point with band energies (10 atoms, 49 k-points, bands at 7 k-points): 53 s on 16 vCPUs (Intel Xeon).", "r²SCAN+SOC single point with band energies (10 atoms, 100 k-points, with a search for the band edges over many further k-points): 50 s on 16 vCPUs (AMD EPYC).", "r²SCAN+SOC single point with independent-particle optics (10 atoms, 100 k-points, 12,500-point k-mesh for the optics, 108 empty bands): 23 min on 32 vCPUs (AMD EPYC).", "r²SCAN single point with independent-particle optics (10 atoms, 100 k-points, 12,500-point k-mesh for the optics, 54 empty bands): 1.9 min on 16 vCPUs (AMD EPYC).", "r²SCAN single point with independent-particle optics (10 atoms, 128 k-points, 54 empty bands, k·p interpolation between the k-points): 3.8 min on 4 vCPUs (AMD EPYC).", "Together these used 14 vCPU-hours."]}}